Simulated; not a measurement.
{"formula": "Sr4Pt3Zn", "space_group": "Pmm2", "property": "Bader charges", "method": {"name": "r²SCAN, with Bader's analysis of the density", "program": "our DFT code", "known_error": "In our tests on over 100 crystals, our DFT code's and VASP's mean charges of an element differed by 0.01 e in the median, and by about 0.3 e at most, in perchlorates, where our DFT code's match a calculation with all the electrons."}, "notes": ["Sites are numbered by element in the order of the structure's list, and are given only where an element's atoms differ by 0.05 e or more.", "A Bader charge is not an oxidation state: in a salt it's usually smaller, and in an alloy it also counts how the atoms share the space.", "Our own script averages the atoms' charges, and gives any maximum of the density on a bond between two like atoms of a non-metal or metalloid to those atoms.", "Electrons between the atoms, as in an electride, count as an atom's unless the density has a maximum there.", "The values leave out spin–orbit coupling."], "values": {"mean_charges_e": {"Sr": 1.33, "Pt": -1.57, "Zn": -0.6}, "charges_of_unlike_sites_e": {"Pt1": -1.51, "Pt2": -1.49, "Pt3": -1.72}, "mean_basin_volumes_Å3": {"Sr": 20.8, "Pt": 36.0, "Zn": 28.8}}, "structure": {"cell": {"a": 4.329, "b": 4.477, "c": 11.356}, "sites": [["Sr", "1a", 0, 0, 0], ["Sr", "1b", 0, 0.5, 0.2993], ["Sr", "1c", 0.5, 0, 0.5097], ["Sr", "1d", 0.5, 0.5, 0.7739], ["Pt", "1a", 0, 0, 0.7209], ["Pt", "1b", 0, 0.5, 0.5706], ["Pt", "1c", 0.5, 0, 0.1998], ["Zn", "1d", 0.5, 0.5, 0.0943]], "relaxed_in": "r²SCAN", "starting_structure": "a calculated one from the Alexandria database"}, "ground_state": {"method": "r²SCAN", "program": "our DFT code", "energy_above_hull_meV_per_atom": 33, "magnetic_order": "none"}, "run_times": {"this_property": ["Our DFT code, r²SCAN single point with Bader charges (8 atoms, 384 k-points): 37 s on 4 vCPUs (AMD EPYC)."]}}